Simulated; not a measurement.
{"material": "amorphous SiO₂/largely crystalline HfO₂ with an oxide layer of 50% Ge and 50% Ti", "family": "dipole layers between amorphous silica and largely crystalline hafnia", "design": {"dopant": "Ge", "codopant": "Ti", "share": 50}, "added_cations_1e14_per_cm2": {"Ge": 3.63, "Ti": 3.63}, "method": "Learned potentials made this structure. NEP89 quenched the two films, and PET-MAD relaxed them, and then, with every mass set to 25 u, melted the middle of the stack at 5000 K, held it at 3200 K for 4.5 ps, cooled it to 1400 K in 9 ps and then to 100 K, and relaxed it. r²SCAN at 500 eV (PAW, Γ point, dipole correction) then relaxed it for up to 12 steps, towards 0.12 eV/Å. Atoms tagged 0 stayed where the potentials put them, and those tagged 2 moved as one body. The undoped stacks' and crystalline oxides' values were calculated beforehand in the DFT code, with the same PAW files. A threshold shift is the vacuum step of a blank, which is the same stack with a layer of HfO₂, less this stack's.", "check_against_measurements": "This method missed its check: for six elements, differences between mean shifts were 0.32 V off, where 0.25 was allowed and predicting no change gives 0.44. That supports a large change's direction, and not its size. The other quantities are unchecked. No measured shift was compared for Ge. Measured with Ti alone, in other stacks: about +0.25 V for 1 nm of its oxide (Maeng et al., Applied Physics Letters 96, 082905, 2010).", "limits": "There is no silicon channel, gate metal or fixed charge, and the layer was put at the interface by hand. The potentials have no explicit long-range electrostatics. PET-MAD's energies favour large dipoles more than r²SCAN's do, so it probably exaggerates differences between layers. The slab's free faces can set its gap. The melt's height is fixed by an assumed volume for each oxide, which the added thickness mostly repeats.", "note": "This is one small glass. Its step scatters from glass to glass by 0.6 to 1.2 V, depending on the layer, so only the mean of many is a prediction. A state's shares are as the DFT code divides it among the atoms, and another division would give other shares.", "zero_of_the_shifts": "The blank only adds HfO₂ to HfO₂, which should shift nothing, yet its vacuum step lies 0.26 ± 0.05 V from that of the stack with no layer, for an unknown cause. So the zero of these shifts is unsure by about that much, and those from the blank were mostly more negative than the measured ones. This layer's mean shift is negative from the blank and positive from the stack with no layer, so the calculation doesn't show which way it moves a threshold.", "threshold_shift_of_all_cells_V": {"mean": -0.12, "standard_error": 0.07, "cells": 124, "mean_from_the_stack_with_no_layer": 0.134}, "r2SCAN": {"vacuum_step_hafnia_less_silica_eV": -1.745, "slab_gap_eV": 3.28, "highest_filled_state_shares": {"O": 0.95, "Si": 0.0, "Hf": 0.05, "Ti": 0.0, "Ge": 0.0}, "lowest_empty_state_shares": {"O": 0.21, "Si": 0.0, "Hf": 0.03, "Ti": 0.74, "Ge": 0.01}, "threshold_shift_V": 0.22, "largest_force_left_eV_per_angstrom": 0.106, "dopants": {"Ge": {"effective_coordination_number": 4.06, "oxygen_bond_angstrom": 1.774, "share_of_its_oxygens_on_Si": 0.07, "share_of_its_oxygens_on_Hf": 0.79}, "Ti": {"effective_coordination_number": 4.05, "oxygen_bond_angstrom": 1.858, "share_of_its_oxygens_on_Si": 0.06, "share_of_its_oxygens_on_Hf": 0.81}}, "Si_O_Si_bridges": 46, "oxygens_on_one_Si": 4, "O_O_bonds": 0}, "structure_from_the_learned_potentials": {"cell_angstrom": [10.5, 10.5, 29.0], "elements": "O Si Si O O O Si O O O O Si O Si Si O Si Si O O O Si Si O O O O O O O O O Si O O O Si Si O O O Si O O O O Si O Si O Si O O O O Si O O Si Si O O Si Si O O Si O Si O O O Hf O O Hf O O Hf O O O Hf Hf Hf O O Hf O O Hf O O Hf O O O Hf O O O O O O Hf Hf O O O O O O O O O O O Hf Hf O O O O O O Hf Hf O O Hf O O Hf Hf Hf O O O O Hf O Hf Hf Hf Ti O Ge O O Ti Ge O O O O Ti Ti O O O O O O Ge O O Ge O", "tags": "110111100111101011111011101101111001010000000011000001100111110010010000122122112221122122111222111111122111211212221221112122122211222221111221111111111111111111111111", "positions_angstrom": [[1.318, 2.467, 9.619], [1.655, 7.96, 9.189], [0.545, 3.571, 8.693], [5.232, 9.049, 16.761], [0.045, 4.657, 9.797], [7.945, 2.385, 11.358], [5.128, 2.371, 13.205], [4.433, 6.752, 5.107], [5.133, 9.379, 5.602], [8.426, 9.243, 10.401], [4.848, 5.493, 9.327], [10.05, 6.106, 10.297], [8.806, 0.283, 12.506], [8.955, 9.348, 6.743], [5.054, 10.021, 11.869], [5.259, 4.156, 5.162], [10.292, 7.519, 12.891], [8.094, 9.42, 11.997], [8.833, 8.219, 12.746], [5.55, 2.096, 9.93], [4.802, 3.922, 16.334], [8.358, 6.497, 7.997], [2.158, 9.449, 11.704], [5.785, 3.456, 12.188], [10.489, 2.351, 12.03], [4.256, 7.725, 7.544], [8.625, 6.383, 9.586], [10.212, 6.21, 11.9], [6.817, 6.023, 7.92], [4.832, 1.044, 12.342], [6.496, 9.367, 12.258], [6.033, 1.96, 14.469], [5.868, 0.644, 9.265], [9.848, 2.943, 7.719], [9.446, 10.3, 7.957], [3.676, 9.207, 12.282], [4.066, 5.213, 5.541], [0.759, 1.528, 10.85], [5.896, 3.523, 7.573], [5.955, 1.586, 5.647], [10.474, 4.151, 5.43], [6.244, 3.152, 6.027], [1.408, 8.662, 7.78], [2.59, 8.597, 5.539], [10.284, 9.016, 5.818], [8.441, 7.936, 7.317], [6.559, 3.01, 10.839], [3.793, 3.117, 13.758], [6.064, 0.06, 6.261], [7.864, 3.404, 5.84], [1.165, 8.214, 6.247], [2.559, 4.74, 5.093], [1.379, 4.453, 7.596], [7.482, 0.753, 9.214], [1.806, 0.547, 11.615], [1.242, 4.994, 6.044], [0.971, 6.608, 6.076], [2.545, 6.618, 9.156], [8.991, 1.875, 12.46], [8.865, 10.475, 9.439], [5.162, 10.057, 10.232], [7.006, 4.209, 9.874], [9.262, 3.897, 6.505], [3.867, 6.323, 8.334], [2.275, 9.054, 10.151], [5.434, 0.229, 7.761], [4.122, 8.143, 5.946], [0.274, 7.438, 9.751], [6.134, 4.733, 8.634], [9.126, 5.378, 7.147], [7.634, 10.082, 6.104], [3.843, 5.244, 7.14], [0.261, 7.913, 18.465], [5.568, 7.695, 22.09], [5.567, 10.418, 21.897], [2.041, 10.4, 19.706], [9.067, 7.694, 22.089], [7.319, 5.208, 23.852], [1.81, 0.317, 16.291], [7.322, 0.678, 20.248], [9.07, 10.418, 21.897], [0.317, 2.768, 23.902], [9.068, 3.915, 23.478], [5.328, 10.063, 19.845], [6.193, 0.386, 15.732], [3.817, 5.209, 23.852], [9.066, 2.444, 22.089], [2.122, 5.514, 19.657], [3.817, 8.017, 23.904], [7.317, 2.767, 23.907], [7.382, 1.871, 18.606], [1.662, 2.118, 15.06], [6.234, 8.428, 19.221], [9.069, 9.164, 23.48], [0.318, 8.017, 23.903], [0.318, 10.459, 23.854], [5.127, 9.828, 14.398], [0.085, 2.398, 18.726], [9.744, 8.278, 16.612], [8.714, 2.498, 13.931], [5.902, 3.257, 19.08], [9.962, 4.558, 15.057], [8.674, 3.361, 19.128], [0.316, 5.209, 23.852], [2.068, 3.914, 23.478], [9.132, 6.373, 15.899], [3.5, 4.117, 19.093], [7.321, 5.913, 20.145], [7.317, 10.457, 23.854], [0.378, 1.195, 20.325], [10.392, 0.287, 15.788], [9.069, 5.168, 21.894], [3.817, 1.269, 20.128], [2.068, 10.417, 21.897], [5.568, 5.169, 21.896], [5.568, 2.444, 22.091], [9.582, 6.031, 17.835], [5.568, 3.915, 23.479], [7.317, 6.58, 22.378], [8.824, 8.62, 19.152], [7.596, 9.928, 17.254], [0.228, 6.523, 20.236], [2.068, 2.443, 22.089], [7.495, 2.027, 16.576], [3.818, 2.768, 23.905], [3.817, 1.328, 22.38], [9.175, 5.239, 19.694], [7.318, 8.016, 23.906], [2.067, 5.168, 21.895], [2.068, 9.164, 23.479], [0.46, 9.185, 20.121], [3.882, 6.345, 20.314], [0.317, 6.579, 22.378], [5.568, 9.165, 23.48], [0.316, 1.329, 22.379], [2.067, 7.695, 22.087], [3.818, 10.458, 23.855], [1.83, 6.738, 18.194], [2.638, 9.283, 15.401], [5.433, 5.193, 19.689], [0.593, 4.113, 19.532], [7.317, 1.329, 22.38], [3.817, 6.58, 22.378], [4.093, 2.35, 18.396], [4.274, 8.54, 15.242], [7.806, 10.054, 14.849], [6.714, 8.373, 17.578], [1.968, 1.594, 18.186], [3.593, 9.213, 19.773], [5.701, 5.552, 16.18], [9.018, 9.798, 16.067], [10.093, 0.684, 10.158], [9.237, 0.843, 18.504], [10.072, 2.857, 16.762], [1.043, 8.537, 12.487], [9.265, 10.106, 19.954], [8.429, 3.224, 15.514], [4.749, 6.711, 15.174], [5.568, 0.828, 18.176], [3.776, 1.556, 16.38], [7.285, 7.204, 16.411], [7.519, 4.839, 15.647], [1.42, 9.597, 17.874], [3.439, 3.098, 15.454], [5.527, 6.021, 17.886], [10.305, 7.039, 14.413], [0.76, 3.534, 15.614], [2.243, 4.329, 16.072]]}, "structure_after_r2SCAN": {"cell_angstrom": [10.5, 10.5, 29.0], "elements": "O Si Si O O O Si O O O O Si O Si Si O Si Si O O O Si Si O O O O O O O O O Si O O O Si Si O O O Si O O O O Si O Si O Si O O O O Si O O Si Si O O Si Si O O Si O Si O O O Hf O O Hf O O Hf O O O Hf Hf Hf O O Hf O O Hf O O Hf O O O Hf O O O O O O Hf Hf O O O O O O O O O O O Hf Hf O O O O O O Hf Hf O O Hf O O Hf Hf Hf O O O O Hf O Hf Hf Hf Ti O Ge O O Ti Ge O O O O Ti Ti O O O O O O Ge O O Ge O", "tags": "110111100111101011111011101101111001010000000011000001100111110010010000122122112221122122111222111111122111211212221221112122122211222221111221111111111111111111111111", "positions_angstrom": [[1.325, 2.493, 9.645], [1.653, 7.967, 9.196], [0.545, 3.571, 8.693], [5.388, 9.165, 16.937], [0.035, 4.67, 9.794], [7.892, 2.43, 11.484], [5.163, 2.417, 13.3], [4.433, 6.752, 5.107], [5.133, 9.379, 5.602], [8.366, 9.37, 10.401], [4.848, 5.494, 9.326], [10.041, 6.117, 10.311], [8.81, 0.342, 12.579], [8.955, 9.348, 6.743], [5.037, 10.105, 11.889], [5.259, 4.156, 5.162], [10.244, 7.558, 12.898], [8.078, 9.51, 12.006], [8.807, 8.267, 12.685], [5.52, 2.139, 9.974], [4.992, 4.019, 16.472], [8.358, 6.497, 7.997], [2.138, 9.468, 11.723], [5.738, 3.504, 12.234], [10.474, 2.397, 12.061], [4.256, 7.725, 7.544], [8.622, 6.4, 9.591], [10.189, 6.233, 11.923], [6.817, 6.023, 7.92], [4.799, 1.1, 12.445], [6.485, 9.482, 12.307], [6.124, 1.965, 14.521], [5.857, 0.71, 9.257], [9.848, 2.943, 7.719], [9.446, 10.3, 7.957], [3.663, 9.294, 12.309], [4.066, 5.213, 5.541], [0.726, 1.573, 10.868], [5.896, 3.523, 7.573], [5.955, 1.586, 5.647], [10.474, 4.151, 5.43], [6.244, 3.152, 6.027], [1.408, 8.662, 7.78], [2.59, 8.597, 5.539], [10.284, 9.016, 5.818], [8.441, 7.936, 7.317], [6.528, 3.052, 10.891], [3.888, 3.182, 13.96], [6.064, 0.06, 6.261], [7.864, 3.404, 5.84], [1.165, 8.214, 6.247], [2.559, 4.74, 5.093], [1.379, 4.453, 7.596], [7.47, 0.876, 9.16], [1.741, 0.552, 11.621], [1.242, 4.994, 6.044], [0.971, 6.608, 6.076], [2.543, 6.624, 9.15], [8.989, 1.94, 12.552], [8.832, 10.567, 9.412], [5.169, 10.139, 10.257], [7.0, 4.215, 9.89], [9.262, 3.897, 6.505], [3.867, 6.323, 8.334], [2.277, 9.047, 10.177], [5.434, 0.229, 7.761], [4.122, 8.143, 5.946], [0.276, 7.448, 9.773], [6.134, 4.733, 8.634], [9.126, 5.378, 7.147], [7.634, 10.082, 6.104], [3.843, 5.244, 7.14], [0.426, 7.968, 18.691], [5.742, 7.746, 22.335], [5.741, 10.47, 22.142], [2.21, 10.458, 19.943], [9.242, 7.746, 22.334], [7.494, 5.26, 24.096], [1.96, 0.384, 16.529], [7.484, 0.777, 20.477], [9.244, 10.469, 22.142], [0.491, 2.819, 24.146], [9.242, 3.967, 23.723], [5.504, 10.148, 20.084], [6.371, 0.44, 15.812], [3.991, 5.261, 24.096], [9.24, 2.496, 22.334], [2.294, 5.574, 19.896], [3.991, 8.069, 24.148], [7.491, 2.818, 24.152], [7.544, 1.934, 18.794], [1.808, 2.184, 15.304], [6.39, 8.524, 19.406], [9.243, 9.216, 23.725], [0.492, 8.068, 24.148], [0.492, 10.511, 24.099], [5.249, 9.848, 14.551], [0.249, 2.465, 18.966], [9.926, 8.328, 16.796], [8.8, 2.576, 14.051], [6.066, 3.332, 19.285], [10.14, 4.629, 15.274], [8.836, 3.422, 19.344], [0.491, 5.261, 24.096], [2.242, 3.966, 23.723], [9.262, 6.444, 16.087], [3.664, 4.19, 19.298], [7.49, 5.972, 20.385], [7.492, 10.509, 24.099], [0.544, 1.263, 20.563], [10.541, 0.366, 16.047], [9.243, 5.22, 22.139], [3.986, 1.341, 20.378], [2.242, 10.469, 22.142], [5.742, 5.22, 22.14], [5.742, 2.495, 22.336], [9.717, 6.111, 18.064], [5.742, 3.967, 23.723], [7.491, 6.631, 22.623], [8.993, 8.713, 19.37], [7.759, 10.008, 17.426], [0.392, 6.594, 20.473], [2.242, 2.495, 22.334], [7.633, 2.116, 16.727], [3.992, 2.819, 24.149], [3.991, 1.38, 22.624], [9.345, 5.303, 19.912], [7.492, 8.068, 24.15], [2.241, 5.22, 22.14], [2.242, 9.216, 23.724], [0.633, 9.244, 20.35], [4.056, 6.398, 20.554], [0.491, 6.63, 22.622], [5.743, 9.217, 23.725], [0.49, 1.38, 22.623], [2.241, 7.747, 22.332], [3.992, 10.51, 24.1], [1.991, 6.797, 18.433], [2.774, 9.365, 15.612], [5.61, 5.267, 19.906], [0.754, 4.179, 19.771], [7.491, 1.381, 22.625], [3.991, 6.631, 22.622], [4.254, 2.41, 18.639], [4.404, 8.604, 15.457], [7.995, 10.108, 15.004], [6.85, 8.474, 17.759], [2.126, 1.648, 18.425], [3.771, 9.292, 20.021], [5.873, 5.638, 16.385], [9.181, 9.845, 16.254], [10.035, 0.793, 10.147], [9.398, 0.915, 18.736], [10.218, 2.933, 16.997], [1.031, 8.548, 12.517], [9.439, 10.184, 20.185], [8.591, 3.296, 15.667], [4.908, 6.787, 15.39], [5.729, 0.9, 18.426], [3.945, 1.647, 16.615], [7.433, 7.287, 16.612], [7.692, 4.922, 15.835], [1.599, 9.654, 18.109], [3.604, 3.168, 15.669], [5.703, 6.09, 18.103], [10.194, 7.137, 14.449], [0.923, 3.599, 15.866], [2.41, 4.381, 16.334]]}, "run_times": ["melt and quench of 2 cells with the learned potential PET-MAD, 64 runs (168 atoms): 2,103 to 5,665 s each on 4 vCPUs (AMD EPYC, Intel Xeon).", "r²SCAN relaxation, 126 runs (168 atoms): 106 to 608 s each on 16 vCPUs (AMD EPYC, Intel Xeon).", "HSE06 single point, 4 runs (168 atoms): 455 to 755 s each on 16 vCPUs (AMD EPYC)."]}